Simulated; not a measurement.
{"series": "exchange with a surface group, as the site's atoms change (reaction: SiH₃CH₃(g) + H* → SiH₂CH₃* + H₂(g); crystal: Ge; face: (001)-2×1; cover of the other sites: H)", "what_changes": "the site's atoms", "about": "These values are gathered from the members' own records, and the series may have further members that aren't given here. A pair of members is compared in the methods that have both. The methods disagree on it if two put it in opposite orders, each by more than any stated margin, and it's otherwise too close to tell if one is within that margin. Signs are counted likewise. A percentage is null where the mean size is within the margin. Agreement between methods doesn't show that they're right.", "quantities": [{"quantity": "the barrier from the lowest earlier minimum on the surface to the saddle, in eV", "methods_and_checks": ["Plane-wave PAW DFT on slabs in the DFT code, with no zero-point terms. A learned potential proposed the structures, r²SCAN+rVV10 converged them, and any other method is a single point on those. This sort of step hasn't been checked against measurements. Where 17 of our saddles' energies from the gas were set against experiments, mostly for small molecules on silicon and metals, r²SCAN+rVV10 was off by 0.38 eV on average (70% of their mean size), and too low in 16. On the same structures the error was 0.30 eV (55%) in rev-vdW-DF2, 0.28 eV (51%) in RPBE. RPBE has no dispersion term, so can put a state that dispersion binds, as it does a large adsorbed molecule, far too high. The methods' agreement is therefore also counted without it. A value “on a cluster” is a hybrid's on the slab, corrected to the named method on a cluster that is cut from it, and so isn't independent of that hybrid's."], "members": [{"member": "at a surface Ge atom", "r²SCAN+rVV10": 2.28, "CCSD(T) on a cluster": 2.65, "HSE06-D3(BJ)": 2.29, "rev-vdW-DF2": 2.14, "RPBE": 2.28, "ωB97M-V": 2.66}, {"member": "at a surface Sn atom next to Ge", "note": "Its own record lists a doubt.", "r²SCAN+rVV10": 2.08, "CCSD(T) on a cluster": 2.42, "HSE06-D3(BJ)": 2.12, "rev-vdW-DF2": 1.94, "RPBE": 2.08, "ωB97M-V": 2.45}], "agreement": {"margin": 0.03, "all methods but CCSD(T) on a cluster and RPBE": {"on_each_member's_sign": {"agree": 2, "disagree": 0}, "on_each_pair's_order": {"agree": 1, "disagree": 0}}, "all methods": {"on_each_member's_sign": {"agree": 2, "disagree": 0}, "on_each_pair's_order": {"agree": 1, "disagree": 0}}, "HSE06-D3(BJ) against r²SCAN+rVV10": {"on_each_member's_sign": {"agree": 2, "disagree": 0}, "on_each_pair's_order": {"agree": 1, "disagree": 0}, "mean_difference": 0.025, "mean_absolute_difference_as_percent_of_the_mean_size": 1.1, "mean_absolute_difference_in_changes_between_members_as_percent_of_their_mean_size": 15.0}, "rev-vdW-DF2 against r²SCAN+rVV10": {"on_each_member's_sign": {"agree": 2, "disagree": 0}, "on_each_pair's_order": {"agree": 1, "disagree": 0}, "mean_difference": -0.14, "mean_absolute_difference_as_percent_of_the_mean_size": 6.4, "mean_absolute_difference_in_changes_between_members_as_percent_of_their_mean_size": 0.0}, "ωB97M-V against r²SCAN+rVV10": {"on_each_member's_sign": {"agree": 2, "disagree": 0}, "on_each_pair's_order": {"agree": 1, "disagree": 0}, "mean_difference": 0.375, "mean_absolute_difference_as_percent_of_the_mean_size": 17.2, "mean_absolute_difference_in_changes_between_members_as_percent_of_their_mean_size": 5.0}, "CCSD(T) on a cluster against r²SCAN+rVV10": {"on_each_member's_sign": {"agree": 2, "disagree": 0}, "on_each_pair's_order": {"agree": 1, "disagree": 0}, "mean_difference": 0.355, "mean_absolute_difference_as_percent_of_the_mean_size": 16.3, "mean_absolute_difference_in_changes_between_members_as_percent_of_their_mean_size": 15.0}, "RPBE against r²SCAN+rVV10": {"on_each_member's_sign": {"agree": 2, "disagree": 0}, "on_each_pair's_order": {"agree": 1, "disagree": 0}, "mean_difference": 0.0, "mean_absolute_difference_as_percent_of_the_mean_size": 0.0, "mean_absolute_difference_in_changes_between_members_as_percent_of_their_mean_size": 0.0}}}, {"quantity": "the largest rise on the whole way from the reactants to the products, any desorption included, in eV", "methods_and_checks": ["Plane-wave PAW DFT on slabs in the DFT code, with no zero-point terms. A learned potential proposed the structures, r²SCAN+rVV10 converged them, and any other method is a single point on those. This sort of step hasn't been checked against measurements. Where 17 of our saddles' energies from the gas were set against experiments, mostly for small molecules on silicon and metals, r²SCAN+rVV10 was off by 0.38 eV on average (70% of their mean size), and too low in 16. On the same structures the error was 0.30 eV (55%) in rev-vdW-DF2, 0.28 eV (51%) in RPBE. RPBE has no dispersion term, so can put a state that dispersion binds, as it does a large adsorbed molecule, far too high. The methods' agreement is therefore also counted without it. A value “on a cluster” is a hybrid's on the slab, corrected to the named method on a cluster that is cut from it, and so isn't independent of that hybrid's."], "members": [{"member": "at a surface Ge atom", "r²SCAN+rVV10": 2.28, "CCSD(T) on a cluster": 2.65, "HSE06-D3(BJ)": 2.29, "rev-vdW-DF2": 2.14, "RPBE": 2.48, "ωB97M-V": 2.66}, {"member": "at a surface Sn atom next to Ge", "note": "Its own record lists a doubt.", "r²SCAN+rVV10": 2.08, "CCSD(T) on a cluster": 2.42, "HSE06-D3(BJ)": 2.12, "rev-vdW-DF2": 1.94, "RPBE": 2.27, "ωB97M-V": 2.45}], "agreement": {"margin": 0.03, "all methods but CCSD(T) on a cluster and RPBE": {"on_each_member's_sign": {"agree": 2, "disagree": 0}, "on_each_pair's_order": {"agree": 1, "disagree": 0}}, "all methods": {"on_each_member's_sign": {"agree": 2, "disagree": 0}, "on_each_pair's_order": {"agree": 1, "disagree": 0}}, "HSE06-D3(BJ) against r²SCAN+rVV10": {"on_each_member's_sign": {"agree": 2, "disagree": 0}, "on_each_pair's_order": {"agree": 1, "disagree": 0}, "mean_difference": 0.025, "mean_absolute_difference_as_percent_of_the_mean_size": 1.1, "mean_absolute_difference_in_changes_between_members_as_percent_of_their_mean_size": 15.0}, "rev-vdW-DF2 against r²SCAN+rVV10": {"on_each_member's_sign": {"agree": 2, "disagree": 0}, "on_each_pair's_order": {"agree": 1, "disagree": 0}, "mean_difference": -0.14, "mean_absolute_difference_as_percent_of_the_mean_size": 6.4, "mean_absolute_difference_in_changes_between_members_as_percent_of_their_mean_size": 0.0}, "ωB97M-V against r²SCAN+rVV10": {"on_each_member's_sign": {"agree": 2, "disagree": 0}, "on_each_pair's_order": {"agree": 1, "disagree": 0}, "mean_difference": 0.375, "mean_absolute_difference_as_percent_of_the_mean_size": 17.2, "mean_absolute_difference_in_changes_between_members_as_percent_of_their_mean_size": 5.0}, "CCSD(T) on a cluster against r²SCAN+rVV10": {"on_each_member's_sign": {"agree": 2, "disagree": 0}, "on_each_pair's_order": {"agree": 1, "disagree": 0}, "mean_difference": 0.355, "mean_absolute_difference_as_percent_of_the_mean_size": 16.3, "mean_absolute_difference_in_changes_between_members_as_percent_of_their_mean_size": 15.0}, "RPBE against r²SCAN+rVV10": {"on_each_member's_sign": {"agree": 2, "disagree": 0}, "on_each_pair's_order": {"agree": 1, "disagree": 0}, "mean_difference": 0.195, "mean_absolute_difference_as_percent_of_the_mean_size": 8.9, "mean_absolute_difference_in_changes_between_members_as_percent_of_their_mean_size": 5.0}}}, {"quantity": "the saddle's energy from the gas, in eV", "methods_and_checks": ["Plane-wave PAW DFT on slabs in the DFT code, with no zero-point terms. A learned potential proposed the structures, r²SCAN+rVV10 converged them, and any other method is a single point on those. This sort of step hasn't been checked against measurements. Where 17 of our saddles' energies from the gas were set against experiments, mostly for small molecules on silicon and metals, r²SCAN+rVV10 was off by 0.38 eV on average (70% of their mean size), and too low in 16. On the same structures the error was 0.30 eV (55%) in rev-vdW-DF2, 0.28 eV (51%) in RPBE. RPBE has no dispersion term, so can put a state that dispersion binds, as it does a large adsorbed molecule, far too high. The methods' agreement is therefore also counted without it. A value “on a cluster” is a hybrid's on the slab, corrected to the named method on a cluster that is cut from it, and so isn't independent of that hybrid's."], "members": [{"member": "at a surface Ge atom", "r²SCAN+rVV10": 2.03, "CCSD(T) on a cluster": 2.32, "HSE06-D3(BJ)": 1.92, "rev-vdW-DF2": 1.9, "RPBE": 2.48, "ωB97M-V": 2.32}, {"member": "at a surface Sn atom next to Ge", "note": "Its own record lists a doubt.", "r²SCAN+rVV10": 1.83, "CCSD(T) on a cluster": 2.1, "HSE06-D3(BJ)": 1.76, "rev-vdW-DF2": 1.7, "RPBE": 2.27, "ωB97M-V": 2.13}], "agreement": {"margin": 0.03, "all methods but CCSD(T) on a cluster and RPBE": {"on_each_member's_sign": {"agree": 2, "disagree": 0}, "on_each_pair's_order": {"agree": 1, "disagree": 0}}, "all methods": {"on_each_member's_sign": {"agree": 2, "disagree": 0}, "on_each_pair's_order": {"agree": 1, "disagree": 0}}, "HSE06-D3(BJ) against r²SCAN+rVV10": {"on_each_member's_sign": {"agree": 2, "disagree": 0}, "on_each_pair's_order": {"agree": 1, "disagree": 0}, "mean_difference": -0.09, "mean_absolute_difference_as_percent_of_the_mean_size": 4.7, "mean_absolute_difference_in_changes_between_members_as_percent_of_their_mean_size": 20.0}, "rev-vdW-DF2 against r²SCAN+rVV10": {"on_each_member's_sign": {"agree": 2, "disagree": 0}, "on_each_pair's_order": {"agree": 1, "disagree": 0}, "mean_difference": -0.13, "mean_absolute_difference_as_percent_of_the_mean_size": 6.7, "mean_absolute_difference_in_changes_between_members_as_percent_of_their_mean_size": 0.0}, "ωB97M-V against r²SCAN+rVV10": {"on_each_member's_sign": {"agree": 2, "disagree": 0}, "on_each_pair's_order": {"agree": 1, "disagree": 0}, "mean_difference": 0.295, "mean_absolute_difference_as_percent_of_the_mean_size": 15.3, "mean_absolute_difference_in_changes_between_members_as_percent_of_their_mean_size": 5.0}, "CCSD(T) on a cluster against r²SCAN+rVV10": {"on_each_member's_sign": {"agree": 2, "disagree": 0}, "on_each_pair's_order": {"agree": 1, "disagree": 0}, "mean_difference": 0.28, "mean_absolute_difference_as_percent_of_the_mean_size": 14.5, "mean_absolute_difference_in_changes_between_members_as_percent_of_their_mean_size": 10.0}, "RPBE against r²SCAN+rVV10": {"on_each_member's_sign": {"agree": 2, "disagree": 0}, "on_each_pair's_order": {"agree": 1, "disagree": 0}, "mean_difference": 0.445, "mean_absolute_difference_as_percent_of_the_mean_size": 23.1, "mean_absolute_difference_in_changes_between_members_as_percent_of_their_mean_size": 5.0}}}, {"quantity": "the adsorption energy, in eV", "methods_and_checks": ["Plane-wave PAW DFT on slabs in the DFT code, with no zero-point terms. A learned potential proposed the structures, r²SCAN+rVV10 converged them, and any other method is a single point on those. This sort of step hasn't been checked against measurements. Where 17 of our saddles' energies from the gas were set against experiments, mostly for small molecules on silicon and metals, r²SCAN+rVV10 was off by 0.38 eV on average (70% of their mean size), and too low in 16. On the same structures the error was 0.30 eV (55%) in rev-vdW-DF2, 0.28 eV (51%) in RPBE. RPBE has no dispersion term, so can put a state that dispersion binds, as it does a large adsorbed molecule, far too high. The methods' agreement is therefore also counted without it. A value “on a cluster” is a hybrid's on the slab, corrected to the named method on a cluster that is cut from it, and so isn't independent of that hybrid's."], "members": [{"member": "at a surface Ge atom", "r²SCAN+rVV10": -0.25, "CCSD(T) on a cluster": -0.33, "HSE06-D3(BJ)": -0.37, "rev-vdW-DF2": -0.24, "RPBE": 0.2, "ωB97M-V": -0.34}, {"member": "at a surface Sn atom next to Ge", "note": "Its own record lists a doubt.", "r²SCAN+rVV10": -0.25, "CCSD(T) on a cluster": -0.32, "HSE06-D3(BJ)": -0.36, "rev-vdW-DF2": -0.24, "RPBE": 0.18, "ωB97M-V": -0.32}], "agreement": {"margin": 0.03, "all methods but CCSD(T) on a cluster and RPBE": {"on_each_member's_sign": {"agree": 2, "disagree": 0}, "on_each_pair's_order": {"agree": 0, "disagree": 0, "too_close_to_tell": 1}}, "all methods": {"on_each_member's_sign": {"agree": 0, "disagree": 2}, "on_each_pair's_order": {"agree": 0, "disagree": 0, "too_close_to_tell": 1}}, "HSE06-D3(BJ) against r²SCAN+rVV10": {"on_each_member's_sign": {"agree": 2, "disagree": 0}, "on_each_pair's_order": {"agree": 0, "disagree": 0, "too_close_to_tell": 1}, "mean_difference": -0.115, "mean_absolute_difference_as_percent_of_the_mean_size": 46.0, "mean_absolute_difference_in_changes_between_members_as_percent_of_their_mean_size": null}, "rev-vdW-DF2 against r²SCAN+rVV10": {"on_each_member's_sign": {"agree": 2, "disagree": 0}, "on_each_pair's_order": {"agree": 0, "disagree": 0, "too_close_to_tell": 1}, "mean_difference": 0.01, "mean_absolute_difference_as_percent_of_the_mean_size": 4.0, "mean_absolute_difference_in_changes_between_members_as_percent_of_their_mean_size": null}, "ωB97M-V against r²SCAN+rVV10": {"on_each_member's_sign": {"agree": 2, "disagree": 0}, "on_each_pair's_order": {"agree": 0, "disagree": 0, "too_close_to_tell": 1}, "mean_difference": -0.08, "mean_absolute_difference_as_percent_of_the_mean_size": 32.0, "mean_absolute_difference_in_changes_between_members_as_percent_of_their_mean_size": null}, "CCSD(T) on a cluster against r²SCAN+rVV10": {"on_each_member's_sign": {"agree": 2, "disagree": 0}, "on_each_pair's_order": {"agree": 0, "disagree": 0, "too_close_to_tell": 1}, "mean_difference": -0.075, "mean_absolute_difference_as_percent_of_the_mean_size": 30.0, "mean_absolute_difference_in_changes_between_members_as_percent_of_their_mean_size": null}, "RPBE against r²SCAN+rVV10": {"on_each_member's_sign": {"agree": 0, "disagree": 2}, "on_each_pair's_order": {"agree": 0, "disagree": 0, "too_close_to_tell": 1}, "mean_difference": 0.44, "mean_absolute_difference_as_percent_of_the_mean_size": 176.0, "mean_absolute_difference_in_changes_between_members_as_percent_of_their_mean_size": null}}}, {"quantity": "the reaction energy, in eV", "methods_and_checks": ["Plane-wave PAW DFT on slabs in the DFT code, with no zero-point terms. A learned potential proposed the structures, r²SCAN+rVV10 converged them, and any other method is a single point on those. This sort of step hasn't been checked against measurements. Where 17 of our saddles' energies from the gas were set against experiments, mostly for small molecules on silicon and metals, r²SCAN+rVV10 was off by 0.38 eV on average (70% of their mean size), and too low in 16. On the same structures the error was 0.30 eV (55%) in rev-vdW-DF2, 0.28 eV (51%) in RPBE. RPBE has no dispersion term, so can put a state that dispersion binds, as it does a large adsorbed molecule, far too high. The methods' agreement is therefore also counted without it. A value “on a cluster” is a hybrid's on the slab, corrected to the named method on a cluster that is cut from it, and so isn't independent of that hybrid's."], "members": [{"member": "at a surface Ge atom", "r²SCAN+rVV10": -0.34, "CCSD(T) on a cluster": -0.34, "HSE06-D3(BJ)": -0.45, "rev-vdW-DF2": -0.37, "RPBE": -0.04, "ωB97M-V": -0.29}, {"member": "at a surface Sn atom next to Ge", "note": "Its own record lists a doubt.", "r²SCAN+rVV10": -0.4, "CCSD(T) on a cluster": -0.4, "HSE06-D3(BJ)": -0.51, "rev-vdW-DF2": -0.44, "RPBE": -0.12, "ωB97M-V": -0.35}], "agreement": {"margin": 0.03, "all methods but CCSD(T) on a cluster and RPBE": {"on_each_member's_sign": {"agree": 2, "disagree": 0}, "on_each_pair's_order": {"agree": 1, "disagree": 0}}, "all methods": {"on_each_member's_sign": {"agree": 2, "disagree": 0}, "on_each_pair's_order": {"agree": 1, "disagree": 0}}, "HSE06-D3(BJ) against r²SCAN+rVV10": {"on_each_member's_sign": {"agree": 2, "disagree": 0}, "on_each_pair's_order": {"agree": 1, "disagree": 0}, "mean_difference": -0.11, "mean_absolute_difference_as_percent_of_the_mean_size": 29.7, "mean_absolute_difference_in_changes_between_members_as_percent_of_their_mean_size": 0.0}, "rev-vdW-DF2 against r²SCAN+rVV10": {"on_each_member's_sign": {"agree": 2, "disagree": 0}, "on_each_pair's_order": {"agree": 1, "disagree": 0}, "mean_difference": -0.035, "mean_absolute_difference_as_percent_of_the_mean_size": 9.5, "mean_absolute_difference_in_changes_between_members_as_percent_of_their_mean_size": 16.7}, "ωB97M-V against r²SCAN+rVV10": {"on_each_member's_sign": {"agree": 2, "disagree": 0}, "on_each_pair's_order": {"agree": 1, "disagree": 0}, "mean_difference": 0.05, "mean_absolute_difference_as_percent_of_the_mean_size": 13.5, "mean_absolute_difference_in_changes_between_members_as_percent_of_their_mean_size": 0.0}, "CCSD(T) on a cluster against r²SCAN+rVV10": {"on_each_member's_sign": {"agree": 2, "disagree": 0}, "on_each_pair's_order": {"agree": 1, "disagree": 0}, "mean_difference": 0.0, "mean_absolute_difference_as_percent_of_the_mean_size": 0.0, "mean_absolute_difference_in_changes_between_members_as_percent_of_their_mean_size": 0.0}, "RPBE against r²SCAN+rVV10": {"on_each_member's_sign": {"agree": 2, "disagree": 0}, "on_each_pair's_order": {"agree": 1, "disagree": 0}, "mean_difference": 0.29, "mean_absolute_difference_as_percent_of_the_mean_size": 78.4, "mean_absolute_difference_in_changes_between_members_as_percent_of_their_mean_size": 33.3}}}]}